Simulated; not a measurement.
{"formula": "KNaSmNbO5", "space_group": "P4/nmm", "property": "band gap", "method": {"name": "HSE06, without phonons or spin–orbit coupling", "program": "our DFT code"}, "notes": ["Real 4f levels can lie within the gap, and absorb light below it.", "The remaining notes are on the crystal's structure and ground state.", "Sm is calculated as trivalent, with its 4f electrons held in the core, so their moment and levels are left out. Its PAW file is pslibrary's, regenerated with an added f projector that was set by agreement with VASP.", "Sm's empty 4f level may really lie below the conduction band, and narrow the gap."], "structure": {"origin_choice": 2, "cell": {"a": 5.685, "c": 8.23}, "sites": [["K", "2a", 0.75, 0.25, 0], ["Na", "2c", 0.25, 0.25, 0.2413], ["Sm", "2b", 0.75, 0.25, 0.5], ["Nb", "2c", 0.25, 0.25, 0.7414], ["O", "2c", 0.25, 0.25, 0.9651], ["O", "8j", 0.0186, 0.0186, 0.6692]], "relaxed_in": "r²SCAN", "starting_structure": "a calculated one from the Materials Project"}, "values": {"band_gap_eV": 4.96, "gap_type": "direct", "valence_top_at": "Z", "conduction_bottom_at": "Z", "least_direct_gap_eV": 4.96}, "ground_state": {"method": "r²SCAN", "program": "our DFT code", "energy_above_hull_meV_per_atom": 0, "band_gap_eV": 3.94, "magnetic_order_without_4f_moments": "none"}, "notes_on_the_results": {"notes": ["The valence bands are as high at Γ, to within 0.01 eV."], "on_the_method": {"known_error": "In our tests on 35 oxides of early transition metals to which it gave over 4 eV, HSE06's gap was always wider than the measured one, mostly an edge of absorption, by 1.0 eV on average."}}, "run_times": {"this_property": ["Our DFT code, HSE06 single point (18 atoms, 32 k-points): 31 s on 16 vCPUs (AMD EPYC)."]}}